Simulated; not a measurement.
{"formula": "Tm8CoIn3", "space_group": "P6_3mc", "property": "relaxed structure and formation energy", "method": {"name": "r²SCAN", "program": "our DFT code", "known_error": "On magnetic metals in our tests, it missed measured formation enthalpies by 0.08 eV per atom and volumes by 2% on average. Its competing phases and elements may have used any of our builds. Put on one zero, their energies agreed within 0.13 meV per atom in nine of ten, but about one magnetic run in fifty ended in another state."}, "notes": ["A learned potential took the relaxation's first steps, and DFT finished it. No distortion of lower symmetry was looked for, except any that an order of spins or orbitals brings, so the crystal may be unstable against one.", "The hull is built from a list of measured and predicted phases of these elements, in the same method. Most of those were relaxed by a learned potential and then loosely by DFT, which in a few left the potential's cell as it was.", "A label such as Tm1 counts that element's sites, in the structure's order.", "Our list of phases has no other structure of this formula, so none was compared.", "Tm is calculated as trivalent, with its 4f electrons held in the core, so their moment and levels are left out. Its PAW file is pslibrary's, regenerated with an added f projector that was set by agreement with VASP."], "caution": "Some of these results are doubtful; see the notes after them.", "structure": {"cell": {"a": 10.145, "c": 6.904}, "sites": [["Tm", "2a", 0, 0, 0], ["Tm", "2b", "1/3", "2/3", 0.0973], ["Tm", "6c", 0.1786, 0.8214, 0.7801], ["Tm", "6c", 0.4646, 0.5354, 0.4885], ["Co", "2b", "1/3", "2/3", 0.7123], ["In", "6c", 0.163, 0.837, 0.2397]], "relaxed_in": "r²SCAN", "before_relaxation": {"source": "a calculated one from the Materials Project", "space_group": "P6_3mc", "cell": {"a": 10.146, "c": 6.912}, "sites": [["Tm", "2a", 0, 0, 0], ["Tm", "2b", "1/3", "2/3", 0.0968], ["Tm", "6c", 0.1787, 0.8213, 0.7806], ["Tm", "6c", 0.4642, 0.5358, 0.4884], ["Co", "2b", "1/3", "2/3", 0.7115], ["In", "6c", 0.1631, 0.8369, 0.2393]]}}, "values": {"formation_energy_eV_per_atom": -0.427, "energy_above_hull_meV_per_atom": 0, "band_gap_eV": 0.0, "states_at_fermi_level_per_eV_per_atom": 0.11, "unenhanced_sommerfeld_coefficient_mJ_per_K2_per_mol_of_atoms": 0.27, "density_g_per_cm3": 9.47, "volume_Å3_per_atom": 25.64, "magnetic_order_without_4f_moments": "antiferromagnetic", "kind_of_order_is_decided_in_this_method": false, "net_moment_without_4f_moments_μB_per_formula_unit": 0.0, "dimensions_of_bonding": 3, "is_polar": true, "nearest_neighbours_Å": {"Tm–Co": 2.66, "Tm–In": 3.02}, "neighbours": {"Tm1": "6 In (3 at 3.31 and 3 at 3.38 Å) and 8 Tm (2 at 3.45, 3 at 3.49 and 3 at 3.69 Å)", "Tm2": "1 Co at 2.66 Å, 3 In at 3.15 Å and 9 Tm (3 at 3.49, 3 at 3.55 and 3 at 3.63 Å)", "Tm3": "1 Co at 2.76 Å, 4 In (2 at 3.02, 1 at 3.18 and 1 at 3.74 Å) and 7 Tm at 3.24 to 3.69 Å [distorted anticuboctahedron]", "Tm4": "1 Co at 2.78 Å, 4 In (2 at 3.21 and 2 at 3.73 Å) and 8 Tm at 3.24 to 3.67 Å", "Co": "7 Tm (1 at 2.66, 3 at 2.76 and 3 at 2.78 Å)", "In": "11 Tm at 3.02 to 3.74 Å"}, "lowest_mixture_of_other_formulas": [{"formula": "Tm2In", "space_group": "P6_3/mmc", "share_of_atoms": 0.625, "formation_energy_eV_per_atom": -0.449, "structure_is_from": "the Materials Project"}, {"formula": "Tm6Co2In", "space_group": "Immm", "share_of_atoms": 0.375, "formation_energy_eV_per_atom": -0.272, "structure_is_from": "the Materials Project"}], "energy_above_that_mixture_meV_per_atom": -44}, "notes_on_the_results": {"notes": ["The states at the Fermi level are averaged over about 0.1 eV. Its bands overlap so little that this average may be what gives it most of them, so they and the Sommerfeld coefficient are only rough.", "The formation energy is relative to hcp Tm (with weak ferromagnetic 5d moments in r²SCAN; another order or stacking of that metal may lie slightly lower), ferromagnetic fcc Co (lower in r²SCAN than its usual form) and tetragonal In.", "The relaxed crystal is itself among the listed phases, one from the Materials Project, and the Materials Project or the COD lists a sample in its space group.", "Formation energies here have false steps from one lanthanide to the next. The energy above the hull mostly cancels these steps. r²SCAN puts the magnetic metals Cr, Fe and Co too low in energy beside many of their compounds, so one that has been made can seem unstable, most of all where that element is among its competing phases. In our tests, the formation energies of CoSb, Co₂P, Zr₂Co, HfCo₂, FeGe, FeSi and Cr₃Si lay about 0.1 to 0.2 eV per atom above measured ones, but those of Pt's alloys with Cr or Fe (CrPt₃, FePt, FePt₃ and Fe₃Pt) lay about as far below. These calculations overstate the lanthanides' contraction.", "The magnetic order is undecided, since the lowest states are too close to rank with confidence. DFT often gives a metal weak moments, outside its 4f shells, that the real one lacks, so this one's may not be real.", "It has no gap, as the valence and conduction bands overlap, by at least 0.12 eV."]}, "run_times": {"relaxation_and_ground_state": ["The learned potential PET-OMat, first guess at the structure, which DFT may not use (24 atoms): 8 s on 4 vCPUs (AMD EPYC).", "Our DFT code, r²SCAN single point, 2 runs (24 atoms): 40 s (96 k-points, light settings) and 2.4 min (36 k-points, spin-polarised) on 4 vCPUs.", "Our DFT code, r²SCAN single point, 9 runs: from 32 s (24 atoms, 200 k-points) to 5.8 min (48 atoms, 100 k-points, spin-polarised) on 16 vCPUs (AMD EPYC), summing to 17 min.", "Our DFT code, r²SCAN relaxation (24 atoms, 96 k-points, spin-polarised, 5 steps): 1.9 min on 16 vCPUs (AMD EPYC).", "Our DFT code, r²SCAN single point with band energies, 2 runs (48 atoms, 100 k-points, spin-polarised): 5.3 min (bands at 63 k-points) and 6.7 min (bands at 16 k-points) on 16 vCPUs (AMD EPYC).", "Together these used 8.5 vCPU-hours."]}}